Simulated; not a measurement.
{"formula": "RbLaMnS3", "space_group": "Cmcm", "property": "orbital make-up of the electronic states", "method": {"name": "r²SCAN+rVV10, with Löwdin's projections of the states", "program": "our DFT code", "known_error": "In our tests on 61 crystals, our DFT code and VASP agreed within 0.05 eV on a centre and 1 point on a share nine times in ten, but another choice of orbitals often changes a share by 10 to 60% of itself, and typically moves a centre by 0.1 eV, or by 0.3 for an early metal's d and 0.7 for a metal's p."}, "notes": ["Our DFT code projects the states on free atoms' orbitals, made orthogonal by Löwdin's method, and our own script averages over energy, so counts and shares are approximate.", "A shell's centre is the mean energy of the middle 80% of its filled states, over all its element's atoms, and its marks are the means around their 10% and 90% points. Its count includes its share of the bonds, so a formally empty shell has one too.", "Energies are from the valence-band top, and states are counted down to −12 eV, or −17 for Rb 4p, La 5d and S 3p. A shell may have gaps between its marks, so its centre is a mean and needn't be a level. Weight in a distant band can pull a mark far out, and the centre too.", "The shares of the highest filled and the lowest empty state are means over any states that are degenerate with them. Those within 0.3 eV can differ, since a flatter band nearby can outweigh that state.", "The rest of the states lies in shells that aren't named, such as most elements' outer s, or in no orbital, as between the atoms. Most metals' empty p shells aren't projected on, so their neighbours' counts and shares take in part of that weight.", "The d shell of La is wide enough to take in part of the neighbours' states, so its weight in the filled states can be too high.", "The f shell of La is empty in the free atom, so its count is mixed in from other states, and its weight in the filled states depends much on the projection.", "r²SCAN puts the empty f levels of La too low, so their share of the lowest empty states can be too high.", "These states are calculated without spin–orbit coupling, which would split Rb 4p.", "The remaining notes are on the crystal's structure and ground state.", "Without a U, the gap in r²SCAN+rVV10 of a compound with moments on an open d shell can be several times too narrow.", "r²SCAN+rVV10 can choose the wrong magnetic order, or give one to a crystal that really has none."], "structure": {"cell": {"a": 4.212, "b": 14.254, "c": 11.254}, "sites": [["Rb", "4c", 0, 0.2585, 0.25], ["La", "4a", 0, 0, 0], ["Mn", "4c", 0, 0.5368, 0.25], ["S", "4c", 0, 0.9455, 0.25], ["S", "8f", 0, 0.375, 0.5731]], "relaxed_in": "r²SCAN+rVV10", "starting_structure": "a calculated one from the Alexandria database"}, "values": {"filled_shells": {"Rb 4p": {"electrons_per_atom": 6.0, "centre_eV": -10.41, "lower_mark_eV": -10.6, "upper_mark_eV": -10.3}, "La 5d": {"electrons_per_atom": 1.8, "centre_eV": null, "lower_mark_eV": null, "upper_mark_eV": -1.1}, "La 4f": {"electrons_per_atom": 0.2, "centre_eV": -1.33, "lower_mark_eV": -4.2, "upper_mark_eV": -0.4}, "Mn 3d": {"electrons_per_atom": 5.4, "centre_eV": -2.44, "lower_mark_eV": -3.6, "upper_mark_eV": -0.5}, "S 3p": {"electrons_per_atom": 4.9, "centre_eV": -2.07, "lower_mark_eV": -3.6, "upper_mark_eV": -0.7}}, "shares_within_0.3_eV_of_the_valence_band_top_percent": {"S 3p": 61, "Mn 3d": 31, "La 4f": 2, "La 5d": 2, "the rest": 4}, "shares_within_0.3_eV_of_the_conduction_band_bottom_percent": {"Mn 3d": 45, "La 5d": 34, "S 3p": 7, "La 4f": 6, "the rest": 8}, "shares_of_the_highest_filled_state_percent": {"S 3p": 65, "Mn 3d": 28, "La 4f": 3, "La 5d": 1, "the rest": 3}, "shares_of_the_lowest_empty_state_percent": {"Mn 3d": 44, "La 5d": 40, "La 4f": 6, "S 3p": 4, "the rest": 7}}, "ground_state": {"method": "r²SCAN+rVV10", "program": "our DFT code", "energy_above_hull_meV_per_atom": 45, "magnetic_order": "antiferromagnetic"}, "notes_on_the_results": {"notes": ["Part of La 5d lies far down, among the s bands, which pull its lower mark down to −11.8 eV, and can pull its centre too, which comes out at −3.43 eV, so neither is given as a value.", "The highest energy at which Rb 4p holds most of the states is −10.22 eV, and the next band begins 5.75 eV above that."]}, "run_times": {"this_property": ["Our DFT code, r²SCAN+rVV10 single point with density of states (24 atoms, 36 k-points, 280-point k-mesh for the density of states, spin-polarised): 2.4 min on 16 vCPUs (Intel Xeon)."]}}